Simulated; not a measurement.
{"material": "amorphous SrO on InAlAs₂", "family": "amorphous insulators on silicon, germanium and other cubic channels", "design": {"channel": "InAlAs2", "host": "Sr", "guest": null, "share": 0.4, "nitrogen": 0}, "what": "one periodic stack of amorphous SrO and InAlAs₂(001), with two interfaces", "formula": "Al24In24Sr69As40O81", "method": "A stack is periodic, with two abrupt interfaces on InAlAs₂(001), and has no native oxide, interlayer, hydrogen or fixed charge. Both of the channel's faces end in Al and In. The insulator has just enough extra anions to take the electrons of the faces' cut bonds. The channel is an unstrained, ordered cell of eight atoms, and not a random alloy. The insulator was melted and quenched between the faces by the learned potential PET-MAD, with every mass set to 25 u, under restraints that keep the channel whole, its back bonds free of anions, the anions apart and the film unpolarised. Then r²SCAN relaxed it for up to about eight steps at one k-point, with the channel's inner planes held, and lined up the two sides by the potentials at their atoms. The insulator's edges are medians over 6 cells of the glass alone, which PET-MAD quenched and r²SCAN relaxed. They are from PBE0 with 1/ε∞ of exact exchange, in one snapshot of PET-MAD's zero-point and 300 K vibrations. The channel's edges are HSE06's at r²SCAN's lattice, with the valence edge raised as spin–orbit coupling raises r²SCAN's. The code is our DFT code, but for the channel's lattice and spin–orbit shift and the glass's ε∞, which are VASP's.", "check_against_measurements": {"summary": "This method failed its check, against internal photoemission from one group on 12 channels and photoemission from seven groups on silicon. Between channels, a change in the insulator's conduction edge over the channel's valence edge was 0.68 eV off (root mean square), where 0.5 was allowed and predicting no change gives 0.70. A change of insulator was 0.69 eV off for electrons, against 0.64, and 0.87 for holes, against 0.92. Without silica, both were about twice as far off as predicting no change. Against internal photoemission, the conduction edges of insulators other than silica lay 0.5 eV too low on silicon, on average, and 0.5 eV too high on germanium. Barriers for holes were 0.7 eV too high on average, and Al₂O₃'s and HfO₂'s on silicon 0.9 to 2.3 eV too high. Nine of the alloy channels weren't compared, SiGe among them. The channel's gap, which the barrier for electrons subtracts, is unchecked, as are the density, the permittivity and the bonds.", "properties": {}}, "caveats": ["The potential feels no long-range field, and it sets where the ions near the interface end up, and so the interface's dipole. Melting eight pairs again in r²SCAN moved their mean barriers by up to 0.7 eV, and the standard errors leave that out.", "A stack has a gap if r²SCAN gives it over 0.3 eV at its one k-point. The others are averaged in, and the mean is unsound if they are the majority.", "By our own rule, a cell is partly crystallised if its cations' strongest Bragg peak is over half a perfect crystal's. Glassy ones have 0.15 to 0.4 of it, and some lie between.", "The hybrid's gaps of these glasses can miss those of real films by about 2 eV either way. Silica's is 9.9 eV against a measured 8.9 (Afanas'ev and Stesmans, 2000)."], "this_stack": {"electron_barrier_ev": 0.786, "hole_barrier_ev": 1.978, "r2scan_gap_at_one_k_point_ev": 1.874}, "mean_of_all_stacks": {"electron_barrier_ev": 1.174, "hole_barrier_ev": 1.589, "percent_with_a_gap": 100.0}, "partly_crystallised": false, "strongest_bragg_peak_of_the_cations": 0.33, "mean_atom_of_the_channel_faces": {"bonds_to_insulator_anions": 2.0, "bonds_to_insulator_cations": 0.0, "bonds_along_the_face": 0.0, "share_with_under_four_bonds": 0.0}, "largest_force_left_ev_angstrom": 0.078, "quench_ps": 13.8, "structure_from_learned_potential": {"lattice_angstrom": [[11.771, 0.0, 0.0], [0.0, 11.771, 0.0], [0.0, 0.0, 38.414]], "sites_fractional": [["Al", 0.9859, 0.9891, 0.3806], ["In", 0.2879, 0.2915, 0.3889], ["Al", 0.0339, 0.5132, 0.3847], ["In", 0.237, 0.7379, 0.3861], ["Al", 0.5217, 0.0056, 0.383], ["In", 0.7181, 0.2242, 0.3839], ["Al", 0.4878, 0.4958, 0.3846], ["In", 0.7727, 0.7618, 0.3782], ["As", 0.1263, 0.3717, 0.3467], ["As", 0.3907, 0.132, 0.3486], ["As", 0.1194, 0.8756, 0.3444], ["As", 0.3845, 0.6309, 0.3466], ["As", 0.6092, 0.3738, 0.3456], ["As", 0.8848, 0.1344, 0.3455], ["As", 0.6176, 0.8709, 0.3435], ["As", 0.8961, 0.6172, 0.3445], ["Al", 0.0034, 0.2532, 0.307], ["In", 0.255, 0.0056, 0.3077], ["Al", 0.0033, 0.7517, 0.3061], ["In", 0.2519, 0.5032, 0.3068], ["Al", 0.4992, 0.25, 0.3064], ["In", 0.754, 0.0035, 0.3063], ["Al", 0.4989, 0.7496, 0.3063], ["In", 0.7495, 0.4976, 0.3071], ["As", 0.1142, 0.125, 0.2681], ["As", 0.3858, 0.375, 0.2681], ["As", 0.1142, 0.625, 0.2681], ["As", 0.3858, 0.875, 0.2681], ["As", 0.6142, 0.125, 0.2681], ["As", 0.8858, 0.375, 0.2681], ["As", 0.6142, 0.625, 0.2681], ["As", 0.8858, 0.875, 0.2681], ["Al", 0.0, 0.0, 0.2298], ["In", 0.25, 0.25, 0.2298], ["Al", 0.0, 0.5, 0.2298], ["In", 0.25, 0.75, 0.2298], ["Al", 0.5, 0.0, 0.2298], ["In", 0.75, 0.25, 0.2298], ["Al", 0.5, 0.5, 0.2298], ["In", 0.75, 0.75, 0.2298], ["As", 0.1142, 0.375, 0.1915], ["As", 0.3858, 0.125, 0.1915], ["As", 0.1142, 0.875, 0.1915], ["As", 0.3858, 0.625, 0.1915], ["As", 0.6142, 0.375, 0.1915], ["As", 0.8858, 0.125, 0.1915], ["As", 0.6142, 0.875, 0.1915], ["As", 0.8858, 0.625, 0.1915], ["Al", 0.0, 0.25, 0.1532], ["In", 0.25, 0.0, 0.1532], ["Al", 0.0, 0.75, 0.1532], ["In", 0.25, 0.5, 0.1532], ["Al", 0.5, 0.25, 0.1532], ["In", 0.75, 0.0, 0.1532], ["Al", 0.5, 0.75, 0.1532], ["In", 0.75, 0.5, 0.1532], ["As", 0.1142, 0.125, 0.1149], ["As", 0.3858, 0.375, 0.1149], ["As", 0.1142, 0.625, 0.1149], ["As", 0.3858, 0.875, 0.1149], ["As", 0.6142, 0.125, 0.1149], ["As", 0.8858, 0.375, 0.1149], ["As", 0.6142, 0.625, 0.1149], ["As", 0.8858, 0.875, 0.1149], ["Al", 0.0035, 1.0, 0.0759], ["In", 0.2441, 0.2569, 0.0752], ["Al", 0.0017, 0.4962, 0.0749], ["In", 0.2488, 0.7509, 0.0757], ["Al", 0.4964, 0.0035, 0.077], ["In", 0.7499, 0.2503, 0.0755], ["Al", 0.4989, 0.4996, 0.0772], ["In", 0.7486, 0.7506, 0.0779], ["As", 0.1153, 0.3776, 0.0302], ["As", 0.3855, 0.1317, 0.0385], ["As", 0.122, 0.8819, 0.0362], ["As", 0.3876, 0.6233, 0.0391], ["As", 0.6064, 0.3749, 0.0368], ["As", 0.8917, 0.1261, 0.0366], ["As", 0.6112, 0.8772, 0.0397], ["As", 0.8808, 0.6231, 0.0394], ["Al", 0.0237, 0.2181, 0.9911], ["In", 0.242, 0.0346, 0.9974], ["Al", 0.9828, 0.7634, 0.0026], ["In", 0.2815, 0.4926, 0.9943], ["Al", 0.4688, 0.2694, 0.9966], ["In", 0.7718, 0.9686, 0.0038], ["Al", 0.5132, 0.7412, 0.0013], ["In", 0.7176, 0.5311, 0.0019], ["O", 0.272, 0.3655, 0.6484], ["Sr", 0.414, 0.1268, 0.8199], ["Sr", 0.4885, 0.5651, 0.8427], ["O", 0.218, 0.2304, 0.4342], ["Sr", 0.5064, 0.4806, 0.4688], ["Sr", 0.4163, 0.2629, 0.9141], ["Sr", 0.2762, 0.2459, 0.4963], ["O", 0.6327, 0.8891, 0.484], ["O", 0.0211, 0.8266, 0.6155], ["Sr", 0.1984, 0.9058, 0.796], ["O", 0.4205, 0.9186, 0.7964], ["Sr", 0.318, 0.453, 0.7829], ["O", 0.969, 0.8286, 0.7105], ["Sr", 0.7711, 0.4086, 0.816], ["O", 0.6041, 0.7924, 0.7323], ["Sr", 0.8442, 0.1776, 0.6052], ["Sr", 0.9906, 0.6509, 0.6479], ["O", 0.1075, 0.8629, 0.9075], ["O", 0.886, 0.8899, 0.3933], ["Sr", 0.2323, 0.7882, 0.9547], ["Sr", 0.7084, 0.0252, 0.5323], ["O", 0.0517, 0.6822, 0.9721], ["Sr", 0.5448, 0.5875, 0.7378], ["Sr", 0.0056, 0.7661, 0.4342], ["O", 0.6276, 0.0838, 0.4047], ["O", 0.5604, 0.9349, 0.574], ["O", 0.7356, 0.0462, 0.9564], ["Sr", 0.2572, 0.1937, 0.6136], ["O", 0.2155, 0.27, 0.8871], ["O", 0.4357, 0.6728, 0.4902], ["O", 0.7814, 0.2896, 0.4284], ["O", 0.4176, 0.3839, 0.5159], ["Sr", 0.2798, 0.781, 0.6043], ["Sr", 0.7902, 0.491, 0.5792], ["O", 0.6048, 0.6447, 0.9818], ["Sr", 0.5597, 0.303, 0.5562], ["O", 0.1167, 0.6187, 0.4027], ["O", 0.5708, 0.5715, 0.4128], ["O", 0.7328, 0.6993, 0.5604], ["Sr", 0.0628, 0.565, 0.8324], ["O", 0.326, 0.0221, 0.4857], ["Sr", 0.7444, 0.2468, 0.9715], ["Sr", 0.04, 0.0289, 0.731], ["Sr", 0.5403, 0.7604, 0.4387], ["O", 0.8487, 0.8519, 0.8927], ["O", 0.9883, 0.3802, 0.8114], ["Sr", 0.779, 0.6834, 0.4956], ["O", 0.5462, 0.1441, 0.5197], ["Sr", 0.045, 0.6792, 0.5517], ["Sr", 0.2777, 0.8178, 0.4922], ["Sr", 0.3464, 0.5524, 0.5399], ["Sr", 0.7671, 0.8561, 0.6923], ["O", 0.1934, 0.8302, 0.5486], ["O", 0.7831, 0.3096, 0.7541], ["O", 0.2029, 0.7068, 0.6612], ["Sr", 0.2473, 0.0188, 0.425], ["Sr", 0.1795, 0.0719, 0.9062], ["Sr", 0.9832, 0.4855, 0.962], ["O", 0.7134, 0.5712, 0.8495], ["Sr", 0.7944, 0.3, 0.4931], ["Sr", 0.8901, 0.8451, 0.7734], ["O", 0.5074, 0.7388, 0.8781], ["O", 0.0508, 0.7417, 0.796], ["O", 0.0618, 0.5111, 0.7041], ["O", 0.9821, 0.5239, 0.596], ["O", 0.2086, 0.816, 0.4336], ["Sr", 0.1137, 0.7013, 0.7338], ["O", 0.0468, 0.2058, 0.6094], ["Sr", 0.5212, 0.9983, 0.9481], ["Sr", 0.9745, 0.7158, 0.9148], ["Sr", 0.4776, 0.6296, 0.9309], ["O", 0.4809, 0.45, 0.8953], ["O", 0.2973, 0.2552, 0.7898], ["O", 0.7657, 0.731, 0.4318], ["O", 0.9785, 0.1049, 0.8815], ["O", 0.2053, 0.1646, 0.5495], ["Sr", 0.9984, 0.2443, 0.4296], ["Sr", 0.478, 0.3597, 0.6451], ["O", 0.5431, 0.2056, 0.9632], ["O", 0.6191, 0.1488, 0.8016], ["O", 0.3397, 0.6216, 0.7385], ["O", 0.8337, 0.3179, 0.6534], ["Sr", 0.1417, 0.891, 0.6678], ["Sr", 0.9208, 0.9918, 0.9336], ["Sr", 0.6028, 0.6709, 0.6134], ["Sr", 0.004, 0.0973, 0.5128], ["Sr", 0.9871, 0.9326, 0.852], ["O", 0.7687, 0.9292, 0.819], ["Sr", 0.734, 0.4786, 0.6694], ["O", 0.9482, 0.2796, 0.9577], ["O", 0.9693, 0.4512, 0.4198], ["Sr", 0.6207, 0.9516, 0.7763], ["O", 0.1537, 0.5173, 0.5312], ["Sr", 0.5507, 0.774, 0.5367], ["O", 0.4016, 0.4075, 0.4092], ["Sr", 0.259, 0.5318, 0.6843], ["O", 0.4422, 0.8033, 0.9674], ["O", 0.8967, 0.0127, 0.5631], ["O", 0.039, 0.0407, 0.4192], ["O", 0.7773, 0.2977, 0.5568], ["O", 0.5627, 0.4213, 0.7006], ["Sr", 0.9656, 0.3025, 0.8902], ["O", 0.2362, 0.0254, 0.8449], ["O", 0.4696, 0.1983, 0.6042], ["Sr", 0.0958, 0.9917, 0.5835], ["O", 0.0284, 0.5155, 0.898], ["O", 0.1025, 0.1098, 0.9736], ["Sr", 0.5152, 0.0581, 0.4657], ["Sr", 0.7738, 0.9736, 0.4409], ["Sr", 0.9805, 0.3724, 0.7465], ["O", 0.0145, 0.3001, 0.4946], ["O", 0.4467, 0.9355, 0.4149], ["O", 0.313, 0.0007, 0.9497], ["Sr", 0.8236, 0.8608, 0.6018], ["O", 0.889, 0.8558, 0.9829], ["Sr", 0.5786, 0.2992, 0.7557], ["O", 0.9995, 0.2113, 0.7097], ["O", 0.7375, 0.0105, 0.6459], ["O", 0.7752, 0.6881, 0.6506], ["Sr", 0.3966, 0.8996, 0.8634], ["O", 0.5292, 0.4645, 0.7869], ["O", 0.3671, 0.3507, 0.976], ["Sr", 0.5371, 0.0234, 0.6266], ["O", 0.6195, 0.4736, 0.6157], ["Sr", 0.2398, 0.4707, 0.8946], ["Sr", 0.7658, 0.4988, 0.4225], ["O", 0.2771, 0.9817, 0.6222], ["O", 0.4325, 0.6791, 0.5808], ["Sr", 0.8322, 0.1324, 0.7887], ["O", 0.712, 0.4945, 0.4833], ["O", 0.2814, 0.5827, 0.9479], ["O", 0.8322, 0.0917, 0.485], ["Sr", 0.041, 0.3339, 0.6587], ["O", 0.979, 0.6772, 0.4896], ["O", 0.2654, 0.5405, 0.8357], ["Sr", 0.7044, 0.7737, 0.8597], ["Sr", 0.0634, 0.3567, 0.5605], ["Sr", 0.6929, 0.1032, 0.8632], ["O", 0.7665, 0.2952, 0.8695], ["Sr", 0.0736, 0.4999, 0.4747], ["Sr", 0.1396, 0.2072, 0.8264], ["O", 0.0182, 0.0241, 0.7918], ["O", 0.5015, 0.0703, 0.884], ["Sr", 0.3891, 0.048, 0.55], ["O", 0.2078, 0.8991, 0.7313], ["Sr", 0.6887, 0.452, 0.8993], ["Sr", 0.8029, 0.1762, 0.6975], ["O", 0.7774, 0.4586, 0.9563], ["O", 0.7998, 0.0132, 0.7396], ["Sr", 0.395, 0.8242, 0.7384]]}, "structure_after_r2scan": {"lattice_angstrom": [[11.771, 0.0, 0.0], [0.0, 11.771, 0.0], [0.0, 0.0, 38.414]], "sites_fractional": [["Al", 0.982, 0.9874, 0.3788], ["In", 0.2831, 0.2842, 0.3917], ["Al", 0.0331, 0.5023, 0.3861], ["In", 0.2328, 0.7298, 0.3851], ["Al", 0.5202, 0.0031, 0.3827], ["In", 0.7147, 0.2206, 0.3844], ["Al", 0.4841, 0.4907, 0.3846], ["In", 0.771, 0.7617, 0.3776], ["As", 0.1252, 0.3641, 0.3474], ["As", 0.3889, 0.1313, 0.349], ["As", 0.1173, 0.8714, 0.3439], ["As", 0.3836, 0.6279, 0.3463], ["As", 0.6079, 0.3709, 0.3458], ["As", 0.8805, 0.1338, 0.3449], ["As", 0.6154, 0.8685, 0.343], ["As", 0.8962, 0.6137, 0.3452], ["Al", 0.0015, 0.2513, 0.3071], ["In", 0.254, 0.0042, 0.3082], ["Al", 0.001, 0.7488, 0.3062], ["In", 0.2489, 0.4992, 0.3075], ["Al", 0.4974, 0.2483, 0.3067], ["In", 0.7518, 0.0014, 0.3064], ["Al", 0.4971, 0.7475, 0.3061], ["In", 0.7485, 0.4963, 0.3075], ["As", 0.1142, 0.125, 0.2681], ["As", 0.3858, 0.375, 0.2681], ["As", 0.1142, 0.625, 0.2681], ["As", 0.3858, 0.875, 0.2681], ["As", 0.6142, 0.125, 0.2681], ["As", 0.8858, 0.375, 0.2681], ["As", 0.6142, 0.625, 0.2681], ["As", 0.8858, 0.875, 0.2681], ["Al", 0.0, 0.0, 0.2298], ["In", 0.25, 0.25, 0.2298], ["Al", 0.0, 0.5, 0.2298], ["In", 0.25, 0.75, 0.2298], ["Al", 0.5, 0.0, 0.2298], ["In", 0.75, 0.25, 0.2298], ["Al", 0.5, 0.5, 0.2298], ["In", 0.75, 0.75, 0.2298], ["As", 0.1142, 0.375, 0.1915], ["As", 0.3858, 0.125, 0.1915], ["As", 0.1142, 0.875, 0.1915], ["As", 0.3858, 0.625, 0.1915], ["As", 0.6142, 0.375, 0.1915], ["As", 0.8858, 0.125, 0.1915], ["As", 0.6142, 0.875, 0.1915], ["As", 0.8858, 0.625, 0.1915], ["Al", 0.0, 0.25, 0.1532], ["In", 0.25, 0.0, 0.1532], ["Al", 0.0, 0.75, 0.1532], ["In", 0.25, 0.5, 0.1532], ["Al", 0.5, 0.25, 0.1532], ["In", 0.75, 0.0, 0.1532], ["Al", 0.5, 0.75, 0.1532], ["In", 0.75, 0.5, 0.1532], ["As", 0.1142, 0.125, 0.1149], ["As", 0.3858, 0.375, 0.1149], ["As", 0.1142, 0.625, 0.1149], ["As", 0.3858, 0.875, 0.1149], ["As", 0.6142, 0.125, 0.1149], ["As", 0.8858, 0.375, 0.1149], ["As", 0.6142, 0.625, 0.1149], ["As", 0.8858, 0.875, 0.1149], ["Al", 0.0017, 0.0007, 0.0756], ["In", 0.2437, 0.2579, 0.0754], ["Al", 0.0014, 0.4963, 0.0747], ["In", 0.2483, 0.7516, 0.076], ["Al", 0.4952, 0.0046, 0.0772], ["In", 0.7486, 0.2519, 0.076], ["Al", 0.4975, 0.5009, 0.0768], ["In", 0.7498, 0.7497, 0.0774], ["As", 0.114, 0.3783, 0.0305], ["As", 0.386, 0.1341, 0.0389], ["As", 0.1188, 0.88, 0.0364], ["As", 0.3865, 0.6253, 0.0387], ["As", 0.6042, 0.3731, 0.0371], ["As", 0.8897, 0.1308, 0.037], ["As", 0.6089, 0.8772, 0.0407], ["As", 0.8816, 0.6214, 0.0385], ["Al", 0.0207, 0.2219, 0.9915], ["In", 0.2355, 0.0378, 0.9998], ["Al", 0.9784, 0.765, 0.0015], ["In", 0.2786, 0.4932, 0.9941], ["Al", 0.4673, 0.2712, 0.9961], ["In", 0.7645, 0.9758, 0.0052], ["Al", 0.5169, 0.7411, 0.0014], ["In", 0.7162, 0.5272, 0.0019], ["O", 0.2526, 0.3703, 0.6393], ["Sr", 0.4015, 0.1095, 0.8197], ["Sr", 0.4913, 0.5682, 0.8418], ["O", 0.2204, 0.222, 0.438], ["Sr", 0.5071, 0.4806, 0.4692], ["Sr", 0.4167, 0.2625, 0.913], ["Sr", 0.3076, 0.2262, 0.4978], ["O", 0.6479, 0.8944, 0.4831], ["O", 0.0098, 0.8146, 0.6124], ["Sr", 0.1898, 0.8992, 0.7934], ["O", 0.4023, 0.906, 0.7941], ["Sr", 0.3172, 0.4511, 0.7824], ["O", 0.9535, 0.8183, 0.7098], ["Sr", 0.7708, 0.4061, 0.8147], ["O", 0.5872, 0.7862, 0.7316], ["Sr", 0.8288, 0.1743, 0.6057], ["Sr", 0.9702, 0.6446, 0.6463], ["O", 0.1735, 0.8473, 0.8997], ["O", 0.8813, 0.8905, 0.393], ["Sr", 0.2442, 0.7919, 0.958], ["Sr", 0.7107, 0.0484, 0.5314], ["O", 0.0469, 0.6938, 0.9686], ["Sr", 0.5368, 0.5799, 0.7349], ["Sr", 0.9989, 0.7579, 0.4313], ["O", 0.6259, 0.0794, 0.4055], ["O", 0.6112, 0.9315, 0.577], ["O", 0.7303, 0.0429, 0.9557], ["Sr", 0.2494, 0.1821, 0.6109], ["O", 0.2172, 0.2681, 0.8855], ["O", 0.4445, 0.6743, 0.4902], ["O", 0.7762, 0.2852, 0.4293], ["O", 0.4181, 0.3861, 0.5174], ["Sr", 0.2592, 0.7688, 0.604], ["Sr", 0.777, 0.4795, 0.5715], ["O", 0.607, 0.6435, 0.9821], ["Sr", 0.5393, 0.2832, 0.5581], ["O", 0.1174, 0.6084, 0.4027], ["O", 0.5677, 0.5668, 0.4127], ["O", 0.7261, 0.6856, 0.5581], ["Sr", 0.0607, 0.5563, 0.8297], ["O", 0.323, 0.9866, 0.485], ["Sr", 0.7422, 0.2463, 0.9701], ["Sr", 0.0189, 0.0151, 0.7302], ["Sr", 0.5445, 0.7575, 0.4373], ["O", 0.8841, 0.8346, 0.8927], ["O", 0.9879, 0.3764, 0.8079], ["Sr", 0.7771, 0.6865, 0.4937], ["O", 0.5034, 0.1282, 0.5201], ["Sr", 0.0302, 0.6937, 0.5517], ["Sr", 0.26, 0.7896, 0.4915], ["Sr", 0.3632, 0.5615, 0.5412], ["Sr", 0.7528, 0.8478, 0.6935], ["O", 0.1891, 0.8422, 0.5487], ["O", 0.7734, 0.2982, 0.7552], ["O", 0.184, 0.698, 0.6616], ["Sr", 0.2407, 0.0063, 0.4263], ["Sr", 0.1861, 0.0743, 0.9068], ["Sr", 0.9748, 0.4926, 0.9602], ["O", 0.7117, 0.5692, 0.8488], ["Sr", 0.7962, 0.3122, 0.4929], ["Sr", 0.8792, 0.8402, 0.777], ["O", 0.5078, 0.7378, 0.8792], ["O", 0.0443, 0.7327, 0.7945], ["O", 0.0441, 0.4983, 0.7009], ["O", 0.9641, 0.5269, 0.5924], ["O", 0.202, 0.8057, 0.4325], ["Sr", 0.0962, 0.6922, 0.7317], ["O", 0.0337, 0.212, 0.6015], ["Sr", 0.5151, 0.9985, 0.9483], ["Sr", 0.0293, 0.7097, 0.9072], ["Sr", 0.478, 0.6249, 0.9313], ["O", 0.4825, 0.4492, 0.8943], ["O", 0.3011, 0.2532, 0.7895], ["O", 0.7661, 0.7204, 0.4303], ["O", 0.9873, 0.0971, 0.8871], ["O", 0.212, 0.151, 0.548], ["Sr", 0.9946, 0.2339, 0.4359], ["Sr", 0.4623, 0.3588, 0.644], ["O", 0.5412, 0.2068, 0.9628], ["O", 0.6044, 0.1362, 0.8014], ["O", 0.3294, 0.6076, 0.7356], ["O", 0.8245, 0.3085, 0.6536], ["Sr", 0.1257, 0.8828, 0.6673], ["Sr", 0.9139, 0.9815, 0.9352], ["Sr", 0.601, 0.665, 0.6103], ["Sr", 0.9999, 0.1479, 0.529], ["Sr", 0.0037, 0.9396, 0.852], ["O", 0.7536, 0.9233, 0.8225], ["Sr", 0.721, 0.4686, 0.6658], ["O", 0.947, 0.2862, 0.9581], ["O", 0.9703, 0.4428, 0.4222], ["Sr", 0.6056, 0.936, 0.7782], ["O", 0.1675, 0.5546, 0.5331], ["Sr", 0.5594, 0.7891, 0.5355], ["O", 0.3976, 0.4034, 0.4096], ["Sr", 0.2399, 0.5216, 0.6823], ["O", 0.4481, 0.8027, 0.967], ["O", 0.8831, 0.0139, 0.566], ["O", 0.0349, 0.0419, 0.4169], ["O", 0.7468, 0.2674, 0.5534], ["O", 0.5538, 0.41, 0.6992], ["Sr", 0.965, 0.2946, 0.8916], ["O", 0.2196, 0.0251, 0.8423], ["O", 0.461, 0.1904, 0.6102], ["Sr", 0.0795, 0.9789, 0.5834], ["O", 0.0315, 0.5043, 0.896], ["O", 0.0985, 0.1117, 0.9746], ["Sr", 0.5092, 0.0377, 0.4657], ["Sr", 0.7895, 0.9905, 0.4424], ["Sr", 0.9688, 0.3591, 0.7436], ["O", 0.0047, 0.3381, 0.5056], ["O", 0.4434, 0.9294, 0.4133], ["O", 0.3094, 0.0013, 0.9531], ["Sr", 0.8017, 0.8642, 0.6008], ["O", 0.8826, 0.8627, 0.9868], ["Sr", 0.5672, 0.2926, 0.7569], ["O", 0.9887, 0.1965, 0.7065], ["O", 0.73, 0.0124, 0.6501], ["O", 0.7586, 0.6808, 0.6514], ["Sr", 0.3648, 0.8806, 0.8678], ["O", 0.5277, 0.4652, 0.7859], ["O", 0.3665, 0.3535, 0.9756], ["Sr", 0.5371, 0.0146, 0.6262], ["O", 0.6079, 0.4643, 0.6111], ["Sr", 0.2425, 0.4681, 0.8937], ["Sr", 0.7646, 0.4962, 0.4214], ["O", 0.257, 0.9701, 0.6214], ["O", 0.4314, 0.7076, 0.5799], ["Sr", 0.8173, 0.1227, 0.7892], ["O", 0.7103, 0.4976, 0.4831], ["O", 0.2788, 0.5827, 0.9475], ["O", 0.8592, 0.1129, 0.4853], ["Sr", 0.0281, 0.3217, 0.6567], ["O", 0.9788, 0.6829, 0.489], ["O", 0.2633, 0.5381, 0.8352], ["Sr", 0.7135, 0.7693, 0.8654], ["Sr", 0.0893, 0.3934, 0.5661], ["Sr", 0.6717, 0.0995, 0.8615], ["O", 0.7651, 0.2868, 0.8674], ["Sr", 0.0778, 0.5054, 0.4772], ["Sr", 0.1414, 0.2141, 0.8254], ["O", 0.0018, 0.013, 0.7913], ["O", 0.4817, 0.0691, 0.8845], ["Sr", 0.3508, 0.0048, 0.5472], ["O", 0.1921, 0.8895, 0.7294], ["Sr", 0.6893, 0.4473, 0.8978], ["Sr", 0.7868, 0.1644, 0.6968], ["O", 0.7709, 0.4562, 0.9555], ["O", 0.7874, 0.0009, 0.741], ["Sr", 0.3793, 0.8114, 0.7361]]}, "definitions": "The barrier for holes is the channel's valence edge less the insulator's, and that for electrons is the insulator's conduction edge less the channel's. By our own rule, the glass's valence edge passes over one filled level for every 20 anions, which in oxides usually puts it 0.2 to 0.7 eV under the highest, and with nitrogen can put it further. Its conduction edge passes over up to as many empty levels that are spread over fewer than ten atoms.", "run_times": ["r²SCAN and HSE06 on the channel's crystal in our DFT code (8 atoms): 322 s on 16 vCPUs (Intel Xeon).", "melt, quench and vibrations of the glass with PET-MAD, 6 runs (100 atoms): 852 to 1,405 s each on 4 vCPUs (AMD EPYC, Intel Xeon).", "r²SCAN relaxation of the glass in our DFT code, 6 runs (100 atoms): 129 to 1,080 s each on 16 vCPUs (AMD EPYC, Intel Xeon).", "levels of the glass in our DFT code, once with HSE06 and twice with dielectric-dependent PBE0, 6 runs (100 atoms): 289 to 394 s each on 16 vCPUs (AMD EPYC, Intel Xeon).", "melt and quench of the insulator on the channel with PET-MAD, 10 runs (238 atoms): 658 to 1,352 s each on 16 vCPUs (AMD EPYC, Intel Xeon).", "r²SCAN relaxation of the stack in our DFT code, 10 runs (238 atoms): 354 to 1,083 s each on 16 vCPUs (AMD EPYC, Intel Xeon)."]}